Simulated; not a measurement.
{"formula": "La3Mg", "space_group": "Pm-3m", "property": "magnetic ground state among collinear orders", "method": {"name": "r²SCAN", "program": "dft", "known_error": "On metals with no moment on V to Ni or in an f shell in our tests, it told rightly whether a magnet has a net moment or is an antiferromagnet in 4 of 7, gave moments to 7 of 18 that have no magnetic order, and made weak magnets' moments several times too large. Its competing phases and elements may have used any of our builds. Put on one zero, their energies agreed within 0.13 meV per atom in nine of ten, but about one magnetic run in fifty ended in another state."}, "notes": ["The moments are spins alone, and a site's is that within a sphere whose radius is about 0.4 of its atom's shortest bond."], "caution": "Some of these results are doubtful; see the notes after them.", "values": {"magnetic_order": "antiferromagnetic", "kind_of_order_is_decided_in_this_method": false, "net_moment_μB_per_formula_unit": 0.0, "site_moments_μB": {"La": [0.17, -0.17, 0.0]}}, "structure": {"cell": {"a": 5.131}, "sites": [["La", "3c", 0, 0.5, 0.5], ["Mg", "1a", 0, 0, 0]], "relaxed_in": "r²SCAN", "starting_structure": "a calculated one from the Materials Project"}, "ground_state": {"method": "r²SCAN", "program": "dft", "energy_above_hull_meV_per_atom": 38}, "notes_on_the_results": {"notes": ["By their coarse meshes of k-points, the list's energies can be several meV off.", "Another structure of this formula, one built by analogy with a form of Tb₃Mg, in space group P4/mmm, lies 33 meV per atom below the crystal.", "The magnetic order is undecided, since the lowest states are too close to rank with confidence. The values are for one of them. Spins are opposed in 1/3 of the La–La pairs at 5.13 Å and in 2/3 at 7.26 Å. The spins form alternating (100) layers, 5.1 Å apart. DFT often gives a metal weak moments that the real one lacks, so this one's may not be real.", "This is the lowest state found from six collinear starts. The list's distances and energies, per magnetic atom, are from rougher runs with fewer k-points, on the structure relaxed from parallel spins. With the full k-points, and relaxed only where that promised a gain, this state lies 1.6 meV per magnetic atom below the state without moments. Relaxing this order promised next to no gain, so its structure is the one to which the parallel start relaxed. The atoms that count as magnetic here are 1/3 of the La."]}}